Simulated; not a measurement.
{"title": "HCl(g) → Cl* + H*, at two atoms of one trimer (bare As and bare As) on InAs(111)B-2×2", "sort": "dissociative adsorption", "process": "epitaxy on InAs from the vapour, or its doping, pretreatment or contamination", "equation": "HCl(g) → Cl* + H*", "surface": "InAs(111)B-2×2: one As trimer and one rest atom in each 2×2 unit. It is clean. The site is two atoms of one trimer (As and As), which are bare. In the equation, * marks a group on the surface.", "molecules": ["hydrogen chloride"], "series": [{"series": "dissociative adsorption, as the reaction changes (crystal: InAs; face: (111)B-2×2; cover of the other sites: none; at two atoms of one trimer (bare As and bare As))", "what_changes": "the reaction", "here": "HCl(g) → Cl* + H*"}, {"series": "dissociative adsorption, as the crystal changes (reaction: HCl(g) → Cl* + H*; face: (111)B-2×2; cover of the other sites: none; at two atoms of one trimer (bare As and bare As))", "what_changes": "the crystal", "here": "InAs"}, {"series": "dissociative adsorption, as the face changes (reaction: HCl(g) → Cl* + H*; crystal: InAs; cover of the other sites: none)", "what_changes": "the face", "here": "(111)B-2×2, at two atoms of one trimer (bare As and bare As)"}], "method": {"slab": "The slab has 6 atomic layers, and was built at the bulk's r²SCAN+rVV10 lattice constants. Its lowest two layers are held, as is the underside's ending of H on three dangling bonds in four and AsH₃ on the fourth. The top's reconstruction and cover were chosen, and weren't tested against others. For this record DFT relaxed all but the 45 held atoms of the slab's 102 (In₃₆As₄₈H₁₈), in a periodic cell of 14.90 by 14.90 Å at 60° (1.92 nm²) that is 30 Å high.", "dft": "Plane-wave PAW DFT in our DFT code, with a cutoff of 510 eV (around which the plane waves fade out), a 2×2 mesh of k-points shifted from Γ by 0.5 and 0.5 of a step, Gaussian smearing of 0.02 eV and a dipole correction. Each gas is one molecule in a box, at the same cutoff. Structures were converged on r²SCAN+rVV10's own forces, to 0.03 eV/Å unless a doubt says otherwise, by our optimiser, in which a learned potential only chooses the next point. Each energy is then a single point with a search for lower electronic states, magnetic ones included. The values in HSE06-D3(BJ), rev-vdW-DF2, RPBE and ωB97M-V are such single points on r²SCAN+rVV10's structures, and not those methods' own minima or saddles. RPBE has no dispersion term, so can put a state that dispersion binds, as it does a large adsorbed molecule, far too high.", "search": "Paths were searched with the potential PET-MAD (PET-MAD-S 1.6, learned from r²SCAN without spin), with D3(BJ) added. From 2 choices of reacting atoms it relaxed 102 poses with the bonds half made, tried to climb from 8 of them to saddles, and drove the bonds from 10 other starts, and found 16 paths, repeats included. 3 of the lowest paths were then tried in DFT. The record gives one that runs downhill from the gas if there is one, and otherwise the lowest, preferring those without side reactions. Each saddle has a negative curvature in DFT, and was followed down on both sides. A lower path, or another reaction altogether, may exist. Any barrier between the gas and the path's start wasn't searched for in DFT.", "zero_point_terms": "They are harmonic, from the vibrations of 7 atoms at and around the reacting bonds, with all the others held. Each is for r²SCAN+rVV10's own states, and needn't suit a method whose value is between others.", "warnings": "The optimiser's points go through the program's interface for dynamics, which can warn of a trajectory's energy whenever the search jumps to an unrelated structure. A real change of electronic state at a given structure shows against its single point, and is then listed as a doubt."}, "known_errors": ["This sort of step missed our check against measurements. Against 3 measured activation energies of hydrides' and HCl's sticking on Si(001) and Ge(001), with zero-point terms added and the lowest of our mechanisms for each, r²SCAN+rVV10 was off by 0.33 eV on average (98% of their mean size), and too low in each. On the same structures the error was 0.26 eV (77%) in HSE06-D3(BJ), 0.21 eV (62%) in rev-vdW-DF2, 0.19 eV (57%) in RPBE. An apparent activation energy of sticking is only a rough measure of the saddle's energy from the gas.", "In 94 random steps of this kind, a second search with two to four times the tries found a path more than 0.1 eV lower, or one with no barrier, in 6, where barriers averaged 1.0 eV. Six slower ones hadn't ended, and neither search can find a mechanism that wasn't among its routes.", "On our structures, mostly of non-metals, VASP's single points repeated 133 of r²SCAN+rVV10's barriers to 0.008 eV on average (1% of their mean size), and 159 reaction energies to 0.012 eV (1%). A finer k-mesh moved such values by under 0.01 eV on average (under 1%), and by 0.17 eV at most.", "Energies are electronic ones, extrapolated to no smearing, with no zero-point, thermal or entropy terms and no spin–orbit coupling. They hold for this slab and coverage, and the slab's size wasn't varied for this case."], "doubts": ["Some of these results are doubtful; see the notes after them."], "reacting_bonds": {"site_and_mechanism": "Cl goes to a surface As atom and H to the other", "bonds_to_break": ["Cl103–H104"], "bonds_free_to_break_or_stay": ["As97–As98"]}, "outcome": "One saddle was found on the path.", "values": [{"quantity": "barrier", "definition": "The energy of the saddle less that of the adsorbed complex. The path itself starts 0.17 eV above the latter, and no barrier between those two was calculated.", "eV": {"r²SCAN+rVV10": 1.27, "HSE06-D3(BJ)": 1.37, "rev-vdW-DF2": 1.16, "RPBE": 1.18, "ωB97M-V": 1.49}, "agreement": "The slab's 4 methods with dispersion span 0.33 eV, or 26% of r²SCAN+rVV10's value.", "zero_point_term_to_add_eV": {"r²SCAN+rVV10": -0.03}}, {"quantity": "saddle's energy from the gas", "definition": "The energy of the saddle less that of the reactants apart. It's negative where the saddle lies below the gas's level.", "eV": {"r²SCAN+rVV10": 0.98, "HSE06-D3(BJ)": 1.01, "rev-vdW-DF2": 0.9, "RPBE": 1.18, "ωB97M-V": 1.23}, "agreement": "The slab's 4 methods with dispersion agree on the sign, and span 0.33 eV, or 34% of r²SCAN+rVV10's value. RPBE, without dispersion, has the same sign as r²SCAN+rVV10.", "zero_point_term_to_add_eV": {"r²SCAN+rVV10": 0.0}}, {"quantity": "reverse barrier", "definition": "The energy of the saddle less that of the path's end.", "eV": {"r²SCAN+rVV10": 0.04, "HSE06-D3(BJ)": 0.07, "rev-vdW-DF2": 0.04, "RPBE": 0.05, "ωB97M-V": 0.1}, "agreement": "The slab's 4 methods with dispersion span 0.06 eV.", "zero_point_term_to_add_eV": {"r²SCAN+rVV10": -0.04}}, {"quantity": "adsorption energy", "definition": "The energy of the adsorbed complex less that of the reactants apart. It's negative where the gas binds, before it reacts. Only places near the reacting sites were searched.", "eV": {"r²SCAN+rVV10": -0.29, "HSE06-D3(BJ)": -0.36, "rev-vdW-DF2": -0.27, "RPBE": 0.0, "ωB97M-V": -0.25}, "agreement": "The slab's 4 methods with dispersion agree on the sign, and span 0.11 eV, or 38% of r²SCAN+rVV10's value.", "zero_point_term_to_add_eV": {"r²SCAN+rVV10": 0.03}}, {"quantity": "reaction energy", "definition": "The energy of the path's end less that of the reactants apart. It's negative where the step releases energy. The product is the minimum in which this path ends, and may not be the lowest.", "eV": {"r²SCAN+rVV10": 0.94, "HSE06-D3(BJ)": 0.94, "rev-vdW-DF2": 0.86, "RPBE": 1.14, "ωB97M-V": 1.13}, "agreement": "The slab's 4 methods with dispersion agree on the sign, and span 0.27 eV, or 29% of r²SCAN+rVV10's value. RPBE, without dispersion, has the same sign as r²SCAN+rVV10.", "zero_point_term_to_add_eV": {"r²SCAN+rVV10": 0.03}}, {"quantity": "reaction energy to the lowest product found", "definition": "The same equation's energy, to the lowest product of this equation alone that DFT met in its search for paths, relaxed again. This case's series take this value. In it As97 is bonded to H104, As4 and As99; As98 is bonded to Cl103, As6 and As99; Cl103 is bonded to As98; H104 is bonded to As97.", "eV": {"r²SCAN+rVV10": -0.27, "HSE06-D3(BJ)": -0.33, "rev-vdW-DF2": -0.23, "RPBE": 0.19, "ωB97M-V": -0.34}, "agreement": "The slab's 4 methods with dispersion agree on the sign, and span 0.11 eV, or 41% of r²SCAN+rVV10's value. RPBE, without dispersion, has the opposite sign to r²SCAN+rVV10."}], "rate_constants": {"about": "log₁₀ of rates in s⁻¹ over one saddle at one site, by harmonic transition-state theory. Each takes its method's energies, and r²SCAN+rVV10's quantum vibrations of the atoms that the zero-point terms cover, with those under 50 cm⁻¹ raised to that. The spread is that of the methods with dispersion. It isn't the whole error, since tunnelling, other paths, anharmonic motion and the other atoms' entropy are left out. None is given where a barrier is too low for the theory, or from a molecule that the method binds by under 3kT. They haven't been checked against measurements, and aren't rates of growth or etching.", "tables": [{"of": "From the gas over the saddle. It's for a free site and an ideal gas at 1 Torr, and holds while adsorbed molecules mostly desorb again. None is given where they would mostly fill the site.", "rates": [{"celsius": 400, "log10_per_second": {"r²SCAN+rVV10": -4.2, "HSE06-D3(BJ)": -4.4, "rev-vdW-DF2": -3.6, "RPBE": -5.7, "ωB97M-V": -6.1}, "spread_in_decades": 2.5}, {"celsius": 550, "log10_per_second": {"r²SCAN+rVV10": -2.8, "HSE06-D3(BJ)": -3.0, "rev-vdW-DF2": -2.3, "RPBE": -4.1, "ωB97M-V": -4.4}, "spread_in_decades": 2.1}, {"celsius": 700, "log10_per_second": {"r²SCAN+rVV10": -1.8, "HSE06-D3(BJ)": -2.0, "rev-vdW-DF2": -1.4, "RPBE": -2.9, "ωB97M-V": -3.1}, "spread_in_decades": 1.7}]}, {"of": "From the adsorbed complex over the saddle. The molecule can desorb instead, so this doesn't rank gases by how readily they react.", "rates": [{"celsius": 400, "log10_per_second": {"r²SCAN+rVV10": 2.9, "HSE06-D3(BJ)": 2.2, "rev-vdW-DF2": 3.7, "RPBE": null, "ωB97M-V": 1.3}, "spread_in_decades": 2.4}, {"celsius": 550, "log10_per_second": {"r²SCAN+rVV10": 4.6, "HSE06-D3(BJ)": 4.1, "rev-vdW-DF2": 5.3, "RPBE": null, "ωB97M-V": 3.3}, "spread_in_decades": 2.0}, {"celsius": 700, "log10_per_second": {"r²SCAN+rVV10": 5.8, "HSE06-D3(BJ)": 5.3, "rev-vdW-DF2": null, "RPBE": null, "ωB97M-V": null}}]}, {"of": "Backwards from the path's end over the saddle.", "rates": [{"celsius": 400, "log10_per_second": {"r²SCAN+rVV10": null, "HSE06-D3(BJ)": null, "rev-vdW-DF2": null, "RPBE": null, "ωB97M-V": 12.2}}, {"celsius": 550, "log10_per_second": {"r²SCAN+rVV10": null, "HSE06-D3(BJ)": null, "rev-vdW-DF2": null, "RPBE": null, "ωB97M-V": 12.3}}, {"celsius": 700, "log10_per_second": {"r²SCAN+rVV10": null, "HSE06-D3(BJ)": null, "rev-vdW-DF2": null, "RPBE": null, "ωB97M-V": 12.4}}]}]}, "states": {"about": "All of these are r²SCAN+rVV10's, unless a key names another method. An atom's number is its place in the cell, and a bonded neighbour is any atom within about 1.3 times the sum of the covalent radii, which at a saddle can be a mere contact. Energies count from the surface before the step, with any arriving gas far away. An imaginary wavenumber is from DFT's curvature along a direction that the optimiser's model gave, so its size is a lower limit. Stiff vibrations are the harmonic ones above 1300 cm⁻¹, of the atoms around the reacting bonds alone. Bader's charges are left out where their basins were doubtful, and on a slab with covalent bonds between like atoms, where their signs can mislead. Löwdin's are on another scale, and are too positive by the electrons that their orbitals miss, as their mean shows. A slab's gap and edges are those of the whole thin slab at its k-points, surface states and underside included, so they aren't the material's own. Those points omit Γ, so they can overstate even the slab's gap, and serve only to compare states. Where a molecule has no bound empty level, its LUMO is a state of its box. The dipole is the whole cell's, and is positive where its positive end is on top.", "in_order": [{"state": "the surface before the step", "is": "a minimum", "lengths_Å": {"As97–As98": 2.49}, "bonded_neighbours_Å": {"As97": "As4 2.45, As98 2.49, As99 2.50", "As98": "As6 2.45, As99 2.49, As97 2.49"}, "loewdin_charges_e": {"As97": 0.08, "As98": 0.08, "mean of all atoms": 0.03}, "gap_eV": {"r²SCAN+rVV10": 1.37, "HSE06-D3(BJ)": 1.68}, "band_edges_from_the_vacuum_eV": {"r²SCAN+rVV10": {"highest_filled": -5.44, "lowest_empty": -4.07}, "HSE06-D3(BJ)": {"highest_filled": -5.61, "lowest_empty": -3.93}}, "dipole_e_Å": -1.62}, {"state": "the arriving gas", "is": "a molecule of HCl", "lengths_Å": {"Cl103–H104": 1.28}, "stiff_vibrations_per_cm": [2974], "bonded_neighbours_Å": {"Cl103": "H104 1.28", "H104": "Cl103 1.28"}, "loewdin_charges_e": {"Cl103": -0.19, "H104": 0.28, "mean of all atoms": 0.05}, "homo_lumo_gap_eV": {"r²SCAN+rVV10": 7.77, "HSE06-D3(BJ)": 8.29}}, {"state": "the adsorbed complex", "is": "a minimum off the path, the lowest that was found with the gas whole, which may lie at another site", "energy_eV": -0.29, "lengths_Å": {"Cl103–H104": 1.32, "H104–As10": 2.32, "Cl103–As10": 3.61}, "stiff_vibrations_per_cm": [2420], "bonded_neighbours_Å": {"As10": "In20 2.61, In21 2.61, In24 2.61", "Cl103": "H104 1.32", "H104": "Cl103 1.32"}, "loewdin_charges_e": {"As10": -0.3, "Cl103": -0.22, "H104": 0.22, "mean of all atoms": 0.03}, "gap_eV": {"r²SCAN+rVV10": 1.37, "HSE06-D3(BJ)": 1.68}, "dipole_e_Å": -1.79}, {"state": "the path's start", "is": "a minimum", "energy_eV": -0.12, "lengths_Å": {"Cl103–As97": 4.0, "H104–As98": 2.59, "Cl103–H104": 1.29, "As97–As98": 2.49}}, {"state": "the saddle", "is": "a saddle", "energy_eV": 0.98, "lengths_Å": {"Cl103–As97": 2.93, "H104–As98": 1.53, "Cl103–H104": 2.15, "As97–As98": 2.45}, "angles_deg": {"H104–Cl103–As97": 73, "As98–As97–Cl103": 68, "Cl103–H104–As98": 109, "As97–As98–H104": 99}, "imaginary_wavenumber_per_cm": 420, "stiff_vibrations_per_cm": [1998], "bonded_neighbours_Å": {"As97": "As98 2.45, As4 2.51, As99 2.55", "As98": "H104 1.53, As6 2.42, As99 2.45, As97 2.45", "Cl103": "none", "H104": "As98 1.53"}, "loewdin_charges_e": {"As97": 0.21, "As98": 0.32, "Cl103": -0.47, "H104": 0.13, "mean of all atoms": 0.03}, "gap_eV": {"r²SCAN+rVV10": 1.39, "HSE06-D3(BJ)": 1.7}, "dipole_e_Å": -2.21}, {"state": "the path's end", "is": "a minimum", "energy_eV": 0.94, "lengths_Å": {"Cl103–As97": 2.79, "H104–As98": 1.5, "Cl103–H104": 2.66, "As97–As98": 2.45}, "stiff_vibrations_per_cm": [2222], "bonded_neighbours_Å": {"As97": "As98 2.45, As4 2.54, As99 2.56", "As98": "H104 1.50, As6 2.41, As97 2.45, As99 2.45", "Cl103": "none", "H104": "As98 1.50"}, "loewdin_charges_e": {"As97": 0.25, "As98": 0.36, "Cl103": -0.48, "H104": 0.1, "mean of all atoms": 0.03}, "gap_eV": {"r²SCAN+rVV10": 1.39, "HSE06-D3(BJ)": 1.7}, "dipole_e_Å": -2.14}]}, "structures": {"about": "Positions in Å of the reacting groups and the atoms that hold them, with the vacuum along +z. The slab is periodic in its plane, so two bonded atoms may be printed a cell apart. The minima and saddles are r²SCAN+rVV10's.", "the path's start": "As4 8.76 2.26 16.88; As6 12.29 4.30 16.87; As97 9.21 3.05 19.16; As98 11.36 4.30 19.13; As99 9.21 5.55 19.16; Cl103 10.46 4.34 22.73; H104 11.27 4.33 21.72", "the saddle": "As4 8.75 2.26 16.96; As6 12.36 4.30 16.78; As97 9.21 3.03 19.30; As98 11.27 4.30 18.94; As99 9.21 5.58 19.30; Cl103 10.17 4.30 21.76; H104 11.81 4.30 20.38", "the path's end": "As4 8.75 2.25 16.98; As6 12.35 4.30 16.77; As97 9.22 3.03 19.35; As98 11.27 4.30 18.92; As99 9.22 5.58 19.35; Cl103 9.97 4.29 21.72; H104 12.12 4.31 20.16"}, "notes_on_the_results": {"doubts": ["Another proposed path, which might be lower, came to nothing in DFT. A fragment took another site first."]}, "run_times": ["relaxations with the learned potential PET-MAD and D3(BJ) (102 atoms): 26 s on 8 vCPUs (AMD EPYC).", "search for the step's paths with the learned potential PET-MAD and D3(BJ) (104 atoms): 534 s on 16 vCPUs (Intel Xeon).", "r²SCAN+rVV10 relaxation in our DFT code, with the learned potential PET-MAD choosing the steps, 7 runs (102 to 104 atoms): 94 to 772 s each on 16 vCPUs (AMD EPYC, Intel Xeon).", "r²SCAN+rVV10 single point in our DFT code, with a search for lower electronic states, 10 runs (102 to 104 atoms): 207 to 669 s each on 16 vCPUs (AMD EPYC, AMD EPYC 9755, Intel Xeon, Intel Xeon 6975P-C).", "r²SCAN+rVV10 relaxation of a molecule in our DFT code, with the learned potential PET-MAD choosing the steps (2 atoms): 14 s on 8 vCPUs (AMD EPYC).", "r²SCAN+rVV10 single point of a molecule in our DFT code, with a search for lower electronic states (2 atoms): 17 s on 8 vCPUs (AMD EPYC).", "r²SCAN+rVV10 search for saddles and their ends in our DFT code, with the learned potential PET-MAD choosing the steps (104 atoms): 13,397 s on 16 vCPUs (Intel Xeon).", "search for the lowest product with the learned potential PET-MAD and D3(BJ) (104 atoms): 118 s on 16 vCPUs (AMD EPYC).", "rev-vdW-DF2 single point in our DFT code, with a search for lower electronic states, 2 runs (102 to 104 atoms): 129 to 212 s each on 16 vCPUs (AMD EPYC).", "RPBE single point in our DFT code, with a search for lower electronic states, 2 runs (102 to 104 atoms): 128 to 130 s each on 16 vCPUs (AMD EPYC).", "HSE06-D3(BJ) single point in our DFT code, with a search for lower electronic states (104 atoms): 38 s on one H100.", "ωB97M-V single point in our DFT code, with a search for lower electronic states (104 atoms): 143 s on one H100.", "rev-vdW-DF2 single point of a molecule in our DFT code, with a search for lower electronic states (2 atoms): 9 s on 8 vCPUs (AMD EPYC).", "RPBE single point of a molecule in our DFT code, with a search for lower electronic states (2 atoms): 5 s on 8 vCPUs (AMD EPYC).", "HSE06-D3(BJ) single point of a molecule in our DFT code, with a search for lower electronic states (2 atoms): 9 s on 8 vCPUs (AMD EPYC).", "ωB97M-V single point of a molecule in our DFT code, with a search for lower electronic states (2 atoms): 22 s on 8 vCPUs (AMD EPYC).", "HSE06-D3(BJ) single point in our DFT code, with a search for lower electronic states (102 atoms): 40 s on one H200.", "ωB97M-V single point in our DFT code, with a search for lower electronic states (102 atoms): 136 s on one H200.", "rev-vdW-DF2 single points on 3 structures in our DFT code, with a search for lower electronic states (104 atoms): 440 s on 16 vCPUs (AMD EPYC).", "RPBE single points on 3 structures in our DFT code, with a search for lower electronic states (104 atoms): 941 s on 16 vCPUs (Intel Xeon).", "HSE06-D3(BJ) single points on 3 structures in our DFT code, with a search for lower electronic states (104 atoms): 117 s on one H100.", "ωB97M-V single points on 3 structures in our DFT code, with a search for lower electronic states (104 atoms): 412 s on one H100.", "r²SCAN+rVV10 force constants by finite differences in our DFT code, 4 runs (102 to 104 atoms): 700 to 2,436 s each on 16 vCPUs (AMD EPYC, AMD EPYC 9755, Intel Xeon, Intel Xeon 6975P-C).", "r²SCAN+rVV10 force constants by finite differences in our DFT code (2 atoms): 20 s on 8 vCPUs (AMD EPYC)."]}